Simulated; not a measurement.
{"formula": "FrK2Sb", "space_group": "Fm-3m", "property": "relaxed structure and formation energy", "method": {"name": "r²SCAN+rVV10", "program": "dft", "known_error": "On compounds with a large volume per atom in our tests, it missed measured formation enthalpies by 0.06 eV per atom and volumes by 1.7% on average."}, "notes": ["A learned potential took the relaxation's first steps, and DFT finished it. No distortion of lower symmetry was looked for, except any that an order of spins or orbitals brings, so the crystal may be unstable against one.", "The values with spin–orbit coupling rest on a further run, with no atom moved. All the others leave it out.", "The hull is built from a list of measured and predicted phases of these elements, in the same method. Most of those were relaxed by a learned potential and then loosely by DFT, which in a few left the potential's cell as it was.", "Our list of phases has no other structure of this formula, so none was compared.", "Nearly all the compounds of Fr from which the hull is built are copies of like elements' compounds, so a missing competing phase is likelier than usual.", "Francium has no stable isotope, so this crystal is radioactive.", "The gap in r²SCAN+rVV10 is typically 20 to 30% too narrow, by our tests.", "With spin–orbit coupling a gap in r²SCAN+rVV10 is usually too narrow, so it needn't be nearer the real one than the gap without."], "structure": {"cell": {"a": 8.627}, "sites": [["Fr", "4a", 0, 0, 0], ["K", "8c", 0.25, 0.25, 0.25], ["Sb", "4b", 0.5, 0.5, 0.5]], "relaxed_in": "r²SCAN+rVV10", "before_relaxation": {"source": "a guess, made by putting other elements into another crystal's structure, with its cell estimated from like compounds, by learned potentials and a fit to DFT's volumes", "space_group": "Fm-3m", "cell": {"a": 8.711}, "sites": [["Fr", "4a", 0, 0, 0], ["K", "8c", 0.25, 0.25, 0.25], ["Sb", "4b", 0.5, 0.5, 0.5]]}}, "values": {"formation_energy_eV_per_atom": -0.561, "energy_above_hull_meV_per_atom": 0, "band_gap_eV": 1.36, "gap_is_direct": true, "least_direct_gap_eV": 1.36, "density_g_per_cm3": 4.38, "volume_Å3_per_atom": 40.13, "magnetic_order": "none", "formation_energy_with_spin_orbit_eV_per_atom": -0.564, "band_gap_with_spin_orbit_eV": 1.19, "least_direct_gap_with_spin_orbit_eV": 1.19, "dimensions_of_bonding": 3, "is_polar": false, "nearest_neighbours_Å": {"Fr–K": 3.74, "K–Sb": 3.74}, "neighbours": {"Fr": "8 K at 3.74 Å and 6 Sb at 4.31 Å", "K": "4 Sb at 3.74 Å, 4 Fr at 3.74 Å and 6 K at 4.31 Å", "Sb": "8 K at 3.74 Å and 6 Fr at 4.31 Å"}, "lowest_mixture_of_other_formulas": [{"formula": "K3Sb", "space_group": "P6_3/mmc", "share_of_atoms": 0.5, "formation_energy_eV_per_atom": -0.551, "structure_is_from": "the Materials Project"}, {"formula": "Fr2KSb", "space_group": "P6_3/mmc", "share_of_atoms": 0.5, "formation_energy_eV_per_atom": -0.522, "structure_is_by_analogy": true}], "energy_above_that_mixture_meV_per_atom": -24}, "notes_on_the_results": {"notes": ["The formation energy is relative to bcc Fr (a calculated form, as the solid has never been made), bcc K and rhombohedral Sb.", "The relaxed crystal is itself among the listed phases, one built by analogy with a form of CsK₂Sb.", "No moments survive from a start with parallel spins.", "The band gap is direct, at Γ."]}, "run_times": {"relaxation_and_ground_state": ["The learned potential PET-MAD, first guess at the structure, which DFT may not use (4 atoms): 8 s on 4 vCPUs (AMD EPYC).", "r²SCAN+rVV10 single point, 2 runs (4 atoms, 4×4×4 k-mesh): 8 s and 20 s (spin-polarised) on 4 vCPUs (Intel Xeon).", "r²SCAN+rVV10 relaxation, 2 runs (4 atoms): 18 s (6×6×6 k-mesh, 2 steps) and 46 s (4×4×4 k-mesh, 5 steps) on 4 vCPUs (Intel Xeon).", "r²SCAN+rVV10 single point with band energies, 2 runs (4 atoms, 4×4×4 k-mesh): 8 s (bands at 2 k-points) and 16 s (bands at 32 k-points) on 4 vCPUs (Intel Xeon).", "r²SCAN+rVV10+SOC single point with band energies (4 atoms, 4×4×4 k-mesh, bands at 7 k-points): 35 s on 4 vCPUs (Intel Xeon).", "r²SCAN+rVV10+SOC single point with band energies (4 atoms, 4×4×4 k-mesh, with a search for the band edges over many further k-points): 25 s on 16 vCPUs (Intel Xeon).", "Together these used 17 vCPU-minutes."]}}